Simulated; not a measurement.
{"formula": "BaPr2CoS5", "space_group": "I4/mcm", "property": "effective masses", "method": {"name": "r²SCAN without spin–orbit coupling or phonons, as the bare bands' conductivity masses, averaged over each edge's carriers at 300 K", "program": "Our DFT code and BoltzTraP2 26.3.1", "known_error": "We have no test on magnets, whose masses depend strongly on the functional."}, "notes": ["A carrier's mass is the harmonic mean over directions.", "The distance to the next band is the least at one k-point, among the states within 0.1 eV of the edge.", "Real 4f levels, which are left out, can lie within the gap, and then take the place of a band edge.", "The moments are held in their order, which a real crystal may have lost at 300 K. Another order, even of nearly the same energy, can halve or double a heavy mass.", "Coordinates of k are in the reciprocal axes of the conventional cell.", "The remaining notes are on the crystal's structure and ground state.", "Pr is calculated as trivalent, with its 4f electrons held in the core, so their moment and levels are left out. Its PAW file is pslibrary's, regenerated with an added f projector that was set by agreement with VASP.", "r²SCAN can choose the wrong magnetic order, or give one to a crystal that really has none."], "caution": "Some of these results are doubtful; see the notes after them.", "structure": {"cell": {"a": 7.923, "c": 13.589}, "sites": [["Ba", "4a", 0, 0, 0.25], ["Pr", "8h", 0.1631, 0.6631, 0], ["Co", "4b", 0, 0.5, 0.25], ["S", "4c", 0, 0, 0], ["S", "16l", 0.1464, 0.6464, 0.3637]], "relaxed_in": "r²SCAN", "starting_structure": "a measured one from the Crystallography Open Database"}, "values": {"electron_mass_mₑ": 2.1, "electron_masses_by_direction_mₑ": {"in the ab plane": 2.3, "along c": 1.7}, "electron_density_of_states_mass_mₑ": 2.0, "effective_density_of_conduction_states_at_300_K_per_cm3": 7.2e+19, "conduction_bottom_at": "zone-boundary point k = (0, 0, 1)", "distance_to_the_next_conduction_band_of_its_spin_eV": 0.4, "hole_mass_mₑ": 1.8, "hole_masses_by_direction_mₑ": {"in the ab plane": 1.8, "along c": 1.8}, "hole_density_of_states_mass_mₑ": 3.6, "effective_density_of_valence_states_at_300_K_per_cm3": 1.7e+20, "valence_top_at": "near k = (0.29, 0.29, 0)", "distance_to_the_next_valence_band_of_its_spin_eV": 0.17}, "ground_state": {"method": "r²SCAN", "program": "our DFT code", "energy_above_hull_meV_per_atom": 0, "magnetic_order_without_4f_moments": "antiferromagnetic"}, "notes_on_the_results": {"notes": ["The gap of these bands, 1.09 eV, is well under HSE06's, 2.27, but HSE06 can overstate the gaps of such compounds, so either may be the nearer.", "The remaining notes are on the crystal's structure and ground state.", "Without a U, the gap in r²SCAN of a compound with moments on an open d shell can be several times too narrow."]}, "run_times": {"this_property": ["Our DFT code, r²SCAN single point with band energies, 6 runs (18 atoms, 5×5×5 k-mesh, spin-polarised): from 25 s (bands at 1 k-point) to 2.0 min (bands at 320 k-points) on 16 vCPUs (AMD EPYC), summing to 7.5 min.", "BoltzTraP2, band interpolation and Boltzmann transport (18 atoms, 12 bands, 205 irreducible k-points): 5 s on 4 vCPUs (AMD EPYC).", "Together these used 2.0 vCPU-hours."]}}